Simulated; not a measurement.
{"formula": "Zr4CoSn", "space_group": "P4/mcc", "property": "Mössbauer parameters", "of": {"nucleus": "119Sn"}, "method": {"name": "r²SCAN", "program": "dft", "known_error": "In our tests its isomer shifts missed 27 measured ones by 0.12 mm/s on average, and its splittings were typically a quarter off, and too large for tin(II)."}, "notes": ["The parameters are for atoms at rest. Velocities are for the γ ray of 23.87 keV. The splitting has the sign of eQVzz, for the excited level's tabulated quadrupole moment Q of −132 mb (Stone, IAEA, INDC(NDS)-0833, 2021).", "The hyperfine field rests on the calculated magnetic order, leaves out its orbital and dipolar parts, and isn't given as a value. At Sb in Pd₂MnSb it was 15% too large (Phys. Rev. C 13, OSTI 7362589).", "The isomer shift is against CaSnO₃ or SnO₂, from the density at the nucleus by a straight line that is fitted to the measured shifts of 27 sites. How well it ranks similar crystals hasn't been tested.", "Spin–orbit coupling is left out, which can move the gradients at and beside Sn. In our tests it moved some heavy elements' by next to nothing, and Bi's in Bi₂Se₃ by over half.", "The gradients are those of the magnetic state, whose order, uneven filling of the orbitals or slight distortion can give a site a gradient or an asymmetry that the structure's symmetry forbids.", "The remaining notes are on the crystal's structure and ground state.", "r²SCAN puts the magnetic metals Cr, Fe and Co too low in energy beside many of their compounds, so one that has been made can seem unstable, most of all where that element is among its competing phases."], "caution": "The crystal's structure or ground state is in some doubt; see the notes after the results.", "structure": {"cell": {"a": 6.661, "c": 5.645}, "sites": [["Zr", "8m", 0.1398, 0.3169, 0], ["Co", "2a", 0, 0, 0.25], ["Sn", "2c", 0.5, 0.5, 0.25]], "relaxed_in": "r²SCAN", "starting_structure": "a calculated one from the Alexandria database"}, "values": {"sites": {"Sn": {"isomer_shift_mm_per_s": 1.75, "quadrupole_splitting_mm_per_s": -1.49, "Vzz_1e21_V_per_m2": 17.9, "asymmetry": 0, "Vzz_axis": "along c (towards a neighbouring Sn)", "contact_hyperfine_field_T": null}}}, "ground_state": {"method": "r²SCAN", "program": "dft", "energy_above_hull_meV_per_atom": 88, "magnetic_order": "antiferromagnetic", "kind_of_order_is_decided_in_this_method": false}, "notes_on_the_results": {"notes": ["At Sn the calculation gives a contact hyperfine field of zero.", "By Löwdin's projections, Sn's valence shell holds 1.31 s and 3.18 p electrons, of which the p orbital along the axis of Vzz holds 0.86 electrons, and the two across it 1.16 each on average. These counts move charge from anions to cations, so they compare only between sites with like neighbours, and to about 0.03 electron. In our tests such counts followed large changes of a gradient, but not always those of about 10%. In a few test crystals an s electron was worth about +3.6 mm/s of shift, and a p electron −0.4.", "The remaining notes are on the crystal's structure and ground state.", "The magnetic order is undecided, since the lowest states are too close to rank with confidence. DFT often gives a metal weak moments that the real one lacks, so this one's may not be real."]}, "run_times": {"this_property": ["r²SCAN single point with electric field gradients, 2 runs (24 atoms, spin-polarised): 77 s (192 k-points) and 2.6 min (384 k-points) on 16 vCPUs.", "r²SCAN single point (24 atoms, 192 k-points, spin-polarised): 91 s on 16 vCPUs (AMD EPYC).", "Together these used 87 vCPU-minutes."]}}